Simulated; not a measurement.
{"formula": "LaRh", "space_group": "Cmcm", "property": "relaxed structure and ground state", "method": {"name": "LAK", "program": "VASP 6.6.1", "in_general": "The crystal is relaxed with density functional theory in VASP, a plane-wave PAW code, using LAK, a meta-GGA functional, with spin. DFT starts from a learned potential's guess (PET-MAD or PET-OMat) where that lies near the starting structure, and from the starting structure too where the guess goes far. A few collinear magnetic orders are tried wherever a moment survives, and the relaxation keeps the starting symmetry unless such an order lowers it. All this is at 0 K, for perfectly ordered crystals, without zero-point energy, spin–orbit coupling, a Hubbard U or long-range dispersion forces. VASP gives the energies, forces and stresses, and our own optimiser moves the atoms and the cell, with the stress corrected for the finite cutoff."}, "values": {"volume_Å3_per_atom": 25.41, "density_g_per_cm3": 7.9, "formation_energy_eV_per_atom": -0.73, "band_gap_eV": 0.0, "magnetic_order": "none"}, "structure": {"cell": {"a": 4.062, "b": 11.722, "c": 4.269}, "sites": [["La", "4c", 0, 0.1389, 0.25], ["Rh", "4c", 0, 0.4118, 0.25]], "relaxed_in": "LAK", "starting_structure": "a calculated one from the Materials Project", "before_relaxation": {"space_group": "Cmcm", "cell": {"a": 3.965, "b": 11.485, "c": 4.148}, "sites": [["La", "4c", 0, 0.1386, 0.25], ["Rh", "4c", 0, 0.4116, 0.25]]}}, "notes_on_the_results": {"notes": ["Relaxed LaRh: space group Cmcm, 4 atoms in the primitive cell, 25.41 Å³ per atom, 7.90 g/cm³", "Neighbours: La has 7 Rh (4 at 3.01, 1 at 3.20 and 2 at 3.35 Å) and 6 La (2 at 3.89 and 4 at 3.93 Å). Rh has 2 Rh at 2.97 Å and 7 La (4 at 3.01, 1 at 3.20 and 2 at 3.35 Å).", "Formation energy: −0.730 eV per atom, from double hcp La (space group P6_3/mmc, antiferromagnetic in LAK, unlike the real metal) and fcc Rh (space group Fm-3m).", "Magnetism: no moments. No lower state came from starting with parallel spins.", "Band gap (LAK): none, as the valence and conduction bands overlap, by at least 0.55 eV. The density of states at the Fermi level, averaged over about 0.1 eV, is 0.27 per eV per atom."]}, "run_times": {"this_calculation": ["VASP, LAK single point, 3 runs (4 atoms, light settings): from 83 s (75 k-points, spin-polarised) to 3.7 min (240 k-points, spin-polarised) on 4 vCPUs (AMD EPYC), summing to 6.6 min.", "The learned potential PET-OMat, finite-difference Hessian to precondition DFT's relaxation, 3 runs (4 atoms): 9 to 15 s each on 4 vCPUs (Intel Xeon), summing to 36 s.", "VASP, LAK relaxation, 2 runs (4 atoms, 200 k-points): 4.3 min (3 steps) and 8.5 min (6 steps) on 4 vCPUs (AMD EPYC).", "VASP, LAK relaxation (4 atoms, 1,200 k-points, 4 steps): 10 min on 16 vCPUs (AMD EPYC).", "VASP, LAK single point with band energies (4 atoms, 480 k-points, bands at 863 k-points): 8.3 min on 16 vCPUs (AMD EPYC).", "Together these used 6.2 vCPU-hours."]}}